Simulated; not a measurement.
{"formula": "Eu2AgSi3", "space_group": "Fddd", "property": "optical response and colour of a metal", "method": {"name": "r²SCAN", "program": "dft", "known_error": "In our tests on 21 metals, its reflectance near 633 nm missed the measured one by 4 percentage points in the median, but by 19 to 28 in copper, TiN and AuAl₂, and in an earlier test by 38 in VN."}, "notes": ["The spectrum is that of independent particles, without local fields or spin–orbit coupling. The free electrons' damping isn't calculated, but taken as 0.1 eV. The transitions between bands are smeared by 0.1 eV, and their lifetimes, which would smooth peaks and dips, are left out.", "A reflectance is a flat surface's at normal incidence, and the colour is that of its mirror reflection in daylight. They and ε are means over polarisations. The film is free-standing and has that mean ε, and the sunlight is AM1.5G. The sphere is far smaller than the wavelength, and a value for a range is a mean over photon energy. The dip is the lowest clear local minimum from 390 to 750 nm, and its place is only rough.", "These are the figures of the magnetic order that is given, and can change much with that order. The plasma energy and colour can be far off if the moments are false. r²SCAN misplaces the f levels of Eu, so the transitions from or to them are unreliable.", "The lowest plasmon is taken as the first energy at which ε₁ rises through zero with an ε₂ under 2, or under 5 if that zero is sharp. The strongest peak of energy loss can lie far higher. Over 8 eV ε₁ often grazes zero, so the plasmon can be many eV wide, and another zero could have counted. Its energy hasn't been tested against measurement.", "The remaining notes are on the crystal's structure and ground state.", "r²SCAN puts Eu's filled 4f levels too high, which narrows the gap of a compound of divalent Eu or closes it, and its volume can be 5% too small.", "r²SCAN can choose the wrong magnetic order in a metal."], "structure": {"origin_choice": 2, "cell": {"a": 8.37, "b": 14.508, "c": 17.586}, "sites": [["Eu", "16g", 0.125, 0.125, 0.0006], ["Eu", "16g", 0.125, 0.125, 0.5017], ["Ag", "16f", 0.125, 0.2919, 0.125], ["Si", "16f", 0.125, 0.4631, 0.125], ["Si", "32h", 0.1172, 0.2941, 0.8773]], "relaxed_in": "r²SCAN", "starting_structure": "a measured one from the Crystallography Open Database"}, "values": {"unscreened_plasma_energy_of_free_electrons_eV": 1.32, "least_unscreened_plasma_energy_over_polarisations_eV": 0.97, "polarisation_of_plasmon_and_onset": "along b", "lowest_plasmon_eV": 13.47, "interband_onset_eV": null, "reflectance_percent": {"450 nm": 44, "550 nm": 42, "633 nm": 39, "650 nm": 38}, "permittivity_at_633_nm": {"ε1": 11, "ε2": 12}, "dip_in_reflectance": {"wavelength_nm": 720, "reflectance_percent": 36}, "interband_ε2": {"0.5 eV": 34, "0.75 eV": 20, "1 eV": 16, "1.25 eV": 15, "1.5 eV": 13, "2 eV": 13, "3 eV": 12, "5 eV": 8.5}, "colour_CIELAB": {"L*": 71, "a*": -2, "b*": -2, "C*": 3}, "sunlight_absorbed_by_an_opaque_piece_percent": 57, "daylight_through_a_10_nm_film_percent": 30, "width_of_hyperbolic_range_eV": 0.0, "absorption_of_a_small_sphere_in_water_um2_per_um3": {"400 to 700 nm": 12, "700 to 1350 nm": 6.6}, "mean_interband_ε2_from_800_to_2500_nm": 18}, "ground_state": {"method": "r²SCAN", "program": "dft", "energy_above_hull_meV_per_atom": 0, "magnetic_order": "ferromagnetic"}, "notes_on_the_results": {"notes": ["The free electrons' plasma energy is 1.32 eV (1.4 along a, 1.5 along b and 1.0 along c). The plasmon is given for light polarised along b, where the crystal conducts best. That polarisation's ε₁ first rises through zero at 0.76 eV, but with an ε₂ of 22 that is too damped to count as a plasmon. The lowest zero that is sharp, or has little loss, is the plasmon at 13.47 eV.", "Up to 8 eV, the mean ε₂ of the transitions between bands has a local peak of 15 at 2.5 eV. For light polarised along b, the ε₂ of the transitions between bands is already over 1 at 0.3 eV, the lowest energy that is looked at, so no onset is given. A clear window, in which it stays under 1 just above the plasmon, is looked for only where the plasmon lies under 5 eV.", "At 633 nm, by axis, ε is 13 + 14i along a, 12 + 16i along b and 7.2 + 6.4i along c. Depending on the polarisation, it reflects 43% along a, 45% along b and 29% along c, a contrast of 15 points by the unrounded values.", "Between 0.5 and 5 eV, a small sphere of it in water absorbs with its most prominent peak at 1.56 eV, where its cross-section for each volume is 9.0 μm² per μm³ and ε is 4.1 + 9.0i for the polarisation that absorbs most. By 5 eV that cross-section has risen further, to 61. The sphere's plasmon needs ε₁ near −3.5 and a small ε₂.", "From 3.86 eV to 5.07 eV, ε₁ is negative for one polarisation and positive for another, and that is the widest of several such stretches. But to count as hyperbolic it has to be larger in size than ε₂ in both, and no such range is 0.05 eV wide. Within that stretch it comes nearest at 4.31 eV, where ε is −4.6 + 11i along a, −4.0 + 11i along b and 3.3 + 8.2i along c."]}, "run_times": {"this_property": ["r²SCAN single point with independent-particle optics (24 atoms, 192 k-points, 48-point k-mesh for the optics, 408 bands, k·p interpolation between the k-points, spin-polarised): 4.4 min on 16 vCPUs (AMD EPYC)."]}}